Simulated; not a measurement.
{"formula": "Ca5Cr3O12Cl", "space_group": "P6_3", "property": "effective masses", "method": {"name": "r²SCAN+U without spin–orbit coupling or phonons, as the bare bands' conductivity masses, averaged over each edge's carriers at 300 K", "program": "The DFT code and BoltzTraP2 26.3.1"}, "notes": ["A carrier's mass is the harmonic mean over directions.", "The distance to the next band is the least at one k-point, among the states within 0.1 eV of the edge.", "The masses are averaged over magnetic domains.", "A density-of-states mass is that of one band with both spins which would hold as many carriers.", "The moments are held in their order, which a real crystal may have lost at 300 K. Another order, even of nearly the same energy, can halve or double a heavy mass.", "These masses can depend strongly on the U, and with the same U two codes differed by a quarter in one of our tests. Real carriers in such a crystal may hop as small polarons, which are left out.", "Coordinates of k are in the reciprocal axes of the conventional cell.", "The remaining notes are on the crystal's structure and ground state.", "r²SCAN+U can choose the wrong magnetic order, or give one to a crystal that really has none."], "caution": "Some of these results are doubtful; see the notes after them.", "structure": {"cell": {"a": 10.174, "c": 6.709}, "sites": [["Ca", "2b", "1/3", "2/3", 0], ["Ca", "2b", "1/3", "2/3", 0.4986], ["Ca", "6c", 0.0336, 0.2778, 0.75], ["Cr", "6c", 0.0302, 0.6187, 0.7531], ["Cl", "2a", 0, 0, 0.3535], ["O", "6c", 0.0854, 0.7403, 0.5562], ["O", "6c", 0.0933, 0.7363, 0.9525], ["O", "6c", 0.1439, 0.5372, 0.7472], ["O", "6c", 0.1509, 0.5208, 0.2507]], "relaxed_in": "r²SCAN+U (U = 1 eV on Cr)", "starting_structure": "a calculated one from the Materials Project"}, "values": {"electron_mass_mₑ": 17, "electron_masses_by_direction_mₑ": {"in the ab plane": 48, "along c": 7.4}, "electron_density_of_states_mass_mₑ": 9.2, "effective_density_of_conduction_states_at_300_K_per_cm3": 7e+20, "conduction_bottom_at": "Γ", "distance_to_the_next_conduction_band_of_its_spin_eV": 0.0, "distance_to_the_conduction_bottom_of_the_other_spin_eV": 0.04, "hole_mass_mₑ": 13, "hole_masses_by_direction_mₑ": {"in the ab plane": 45, "along c": 5.2}, "hole_density_of_states_mass_mₑ": 8.8, "effective_density_of_valence_states_at_300_K_per_cm3": 6.6e+20, "valence_top_at": "M", "distance_to_the_next_valence_band_of_its_spin_eV": 0.0, "distance_to_the_valence_top_of_the_other_spin_eV": 0.03}, "ground_state": {"method": "r²SCAN+U", "program": "dft", "energy_above_hull_meV_per_atom": 3, "magnetic_order": "ferrimagnetic", "kind_of_order_is_decided_in_this_method": false}, "notes_on_the_results": {"notes": ["The conduction band comes within 0.02 eV of its bottom at a point near k = (0.2, 0.11, 0) too.", "The valence band comes within 0.02 eV of its top at a point near k = (0.2, 0.11, 0) too.", "The gap of these bands, 0.62 eV, is well under HSE06's, 2.38, but HSE06 can overstate the gaps of such compounds, so either may be the nearer.", "The remaining notes are on the crystal's structure and ground state.", "The crystal's relaxation began in space group P6_3/m with 42 atoms in the primitive cell, and didn't keep that symmetry.", "The magnetic order is undecided, since the lowest states are too close to rank with confidence.", "In our tests on oxides of tetravalent or pentavalent Cr, so narrow a gap in r²SCAN with a U was typically a quarter of HSE06's. So it may be several times too narrow, though the only one that we could set against measurement was too wide."], "on_the_method": {"known_error": "We have no test on magnets or on bands as narrow as its electrons' and holes', whose masses depend strongly on the functional and the U, and whose real carriers often hop as small polarons."}}, "run_times": {"this_property": ["r²SCAN+U single point with band energies, 6 runs (42 atoms, 72 k-points, spin-polarised): from 87 s (bands at 2 k-points) to 9.8 min (bands at 320 k-points) on 16 vCPUs (AMD EPYC), summing to 28 min.", "BoltzTraP2, band interpolation and Boltzmann transport (42 atoms, 12 bands, 190 irreducible k-points): 6 s on 4 vCPUs (AMD EPYC).", "Together these used 7.5 vCPU-hours."]}}